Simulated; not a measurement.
{"formula": "CaMg2Al6O12", "space_group": "P-6", "property": "relaxed structure and formation energy", "method": {"name": "r²SCAN", "program": "dft", "known_error": "On oxides and halides in our tests, it missed measured formation enthalpies by 0.07 eV per atom and volumes by 1% on average. Its competing phases and elements may have used one too. Put on one zero, their energies agreed within 0.13 meV per atom in nine of ten, but about one magnetic run in fifty ended in another state."}, "notes": ["A learned potential took the relaxation's first steps, and DFT finished it. No distortion of lower symmetry was looked for, except any that an order of spins or orbitals brings, so the crystal may be unstable against one.", "The hull is built from a list of measured and predicted phases of these elements, in the same method. Most of those were relaxed by a learned potential and then loosely by DFT, which in a few left the potential's cell as it was.", "A label such as Mg1 counts that element's sites, in the structure's order.", "The formation energy is relative to fcc Ca, hcp Mg, fcc Al and O₂ molecules.", "Our list of phases has no other structure of this formula, so none was compared.", "The relaxed crystal is itself among the listed phases, one from the Materials Project.", "The gap in r²SCAN is typically 20 to 30% too narrow, by our tests."], "values": {"formation_energy_eV_per_atom": -3.214, "energy_above_hull_meV_per_atom": 65, "cohesive_energy_eV_per_atom": 6.13, "band_gap_eV": 3.87, "gap_is_direct": false, "least_direct_gap_eV": 3.88, "density_g_per_cm3": 3.96, "volume_Å3_per_atom": 8.84, "magnetic_order": "none", "dimensions_of_bonding": 3, "is_polar": false, "nearest_neighbours_Å": {"Al–O": 1.86, "Mg–O": 2.09, "Ca–O": 2.39}, "neighbours": {"Ca": "9 O (3 at 2.39 and 6 at 2.64 Å)", "Mg1": "9 O (6 at 2.11 and 3 at 2.73 Å)", "Mg2": "6 O at 2.09 Å [MgO₆ trigonal prism]", "Al1 and Al2": "6 O at 1.86 to 1.96 Å [AlO₆ octahedron, angles 80 to 99°]", "O1": "3 Al (2 at 1.86 and 1 at 1.88 Å), 1 Ca at 2.39 Å and 1 Mg at 2.73 Å", "O2 and O3": "3 Al at 1.92 to 1.96 Å and 2 Mg at 2.09 to 2.11 Å", "O4": "3 Al (2 at 1.91 and 1 at 1.92 Å) and 2 Ca at 2.64 Å"}, "shortest_distances_of_other_pairs_Å": {"Mg–Al": 2.76, "Ca–Ca": 2.8, "Mg–Mg": 2.8, "Al–Al": 2.8, "Ca–Al": 3.06}, "lowest_mixture_of_other_formulas": [{"formula": "MgAl2O4", "space_group": "Fd-3m", "share_of_atoms": 0.667, "formation_energy_eV_per_atom": -3.254, "structure_is_from": "the Materials Project"}, {"formula": "CaAl2O4", "space_group": "P2_1/m", "share_of_atoms": 0.333, "formation_energy_eV_per_atom": -3.327, "structure_is_from": "the Materials Project"}], "energy_above_that_mixture_meV_per_atom": 65}, "structure": {"cell": {"a": 8.752, "c": 2.8}, "sites": [["Ca", "1a", 0, 0, 0], ["Mg", "1c", "1/3", "2/3", 0], ["Mg", "1f", "2/3", "1/3", 0.5], ["Al", "3j", 0.0131, 0.3564, 0], ["Al", "3k", 0.3558, 0.3463, 0.5], ["O", "3j", 0.1088, 0.7982, 0], ["O", "3j", 0.5336, 0.4019, 0], ["O", "3k", 0.1297, 0.5303, 0.5], ["O", "3k", 0.2913, 0.1017, 0.5]], "relaxed_in": "r²SCAN", "before_relaxation": {"source": "a calculated one from the Alexandria database", "space_group": "P-6", "cell": {"a": 8.839, "c": 2.832}, "sites": [["Ca", "1a", 0, 0, 0], ["Mg", "1c", "1/3", "2/3", 0], ["Mg", "1f", "2/3", "1/3", 0.5], ["Al", "3j", 0.0127, 0.3561, 0], ["Al", "3k", 0.3554, 0.3462, 0.5], ["O", "3j", 0.1086, 0.7986, 0], ["O", "3j", 0.5336, 0.4021, 0], ["O", "3k", 0.1296, 0.5303, 0.5], ["O", "3k", 0.2913, 0.1017, 0.5]]}}, "notes_on_the_results": {"notes": ["Through its 9 O, Ca shares faces with 2 Ca and 3 Al, edges with 6 Al, and corners with 3 Mg and 6 Al. Through its 9 O, Mg1 shares faces with 2 Mg and 3 Al, edges with 6 Al, and corners with 3 Ca and 6 Al. Through its 6 O, Mg2 shares faces with 2 Mg, edges with 3 Al, and corners with 12 Al. Through its 6 O, Al1 shares faces with 1 Ca and 1 Mg, edges with 4 Al, and corners with 2 Ca, 4 Mg and 4 Al (Al–O–Al 125 to 127°). Through its 6 O, Al2 shares edges with 2 Ca, 3 Mg and 4 Al, and corners with 2 Mg and 4 Al (Al–O–Al 125 to 127°).", "No moments survive from a start with parallel spins.", "The band gap is indirect, from a point near k = (0, 0, 0.1) to Γ. At their nearest, the two edges' k-points lie 0.22 Å⁻¹ apart. The least direct gap lies at Γ. Here k is in the reciprocal axes of the conventional cell."]}, "run_times": {"relaxation_and_ground_state": ["The learned potential PET-MAD, first guess at the structure, which DFT may not use (21 atoms): 12 s on 4 vCPUs (AMD EPYC).", "r²SCAN single point, 2 runs (21 atoms): 21 s (72 k-points, spin-polarised) and 25 s (325 k-points) on 4 vCPUs (AMD EPYC).", "r²SCAN relaxation (21 atoms, 72 k-points, 5 steps): 21 s on 4 vCPUs (AMD EPYC).", "r²SCAN single point with band energies (21 atoms, 72 k-points, bands at 73 k-points): 13 s on 16 vCPUs (AMD EPYC).", "r²SCAN single point with band energies, 2 runs (21 atoms, 72 k-points): 12 s (bands at 6 k-points) and 16 s (bands at 9 k-points) on 4 vCPUs (AMD EPYC).", "Together these used 11 vCPU-minutes."]}}